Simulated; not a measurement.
{"formula": "Ag2HfF6", "space_group": "P4_2/mnm", "property": "band gap under pressure", "method": {"name": "r²SCAN, from cells of slightly less and more volume with the shape and atoms relaxed, at 0 K", "program": "dft", "known_error": "In our tests of r²SCAN on nine mostly stiff crystals without moments, the gap's dE/d ln V was on average 1.0 eV from the measured one and its dE/dP 7 meV per GPa, though a soft crystal's error per GPa can be many times that."}, "notes": ["The slopes leave out spin–orbit coupling, which can change them.", "The remaining notes are on the crystal's structure and ground state.", "r²SCAN puts Cu's and Ag's filled d levels too high, so such a compound's gap is typically 1 to 2 eV too narrow, and can close."], "caution": "Some of these results are doubtful; see the notes after them.", "values": {"gap_slope_with_pressure_meV_per_GPa": -44.9, "gap_slope_with_log_volume_eV": 2.15, "least_direct_gap_slope_with_log_volume_eV": 2.15, "hydrostatic_bulk_modulus_GPa": 47.8}, "structure": {"cell": {"a": 5.301, "c": 10.68}, "sites": [["Ag", "4e", 0, 0, 0.3373], ["Hf", "2a", 0, 0, 0], ["F", "4f", 0.267, 0.267, 0], ["F", "8j", 0.3164, 0.3164, 0.3631]], "relaxed_in": "r²SCAN", "starting_structure": "a calculated one from the Alexandria database"}, "ground_state": {"method": "r²SCAN", "program": "dft", "energy_above_hull_meV_per_atom": 49, "band_gap_eV": 2.73, "band_gap_with_spin_orbit_eV": 2.66, "magnetic_order": "none"}, "notes_on_the_results": {"notes": ["With 2% less and more volume (steps of 0.02 in ln V), and the shape and atoms relaxed, the pressure changes by +1.01 and −0.91 GPa, which is a bulk modulus of 47.8 GPa. Each 1% of volume changes a by 0.51% and c by −0.01%.", "The r²SCAN gap changes by −43 meV when squeezed and by +43 meV when stretched, so dE/d ln V is 2.15 eV and dE/dP is −44.9 meV per GPa.", "The gap stays direct, so the least direct gap has nearly the same slope.", "Its elastic constants didn't settle whether the structure is mechanically stable, and these results are for it with its symmetry kept.", "The remaining notes are on the crystal's structure and ground state.", "The crystal lies 49 meV per atom above another structure of this formula, one built by analogy with a form of K₂HfF₆, in space group C2/c."]}, "run_times": {"this_property": ["r²SCAN relaxation in a fixed cell, 5 runs (18 atoms, 128 k-points): from 8 s (1 step) to 16 s (4 steps) on 16 vCPUs (AMD EPYC), summing to 60 s.", "r²SCAN single point with band energies, 3 runs (18 atoms, 36 k-points, bands at 15 k-points): 13 to 14 s each on 4 vCPUs (AMD EPYC), summing to 40 s.", "Together these used 19 vCPU-minutes."]}}